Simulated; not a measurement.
{"formula": "Th3Ni2B2C3", "space_group": "I4/mmm", "property": "orbital make-up of the electronic states", "method": {"name": "r²SCAN, with Löwdin's projections of the states", "program": "our DFT code", "known_error": "In our tests on 61 crystals, our DFT code and VASP agreed within 0.05 eV on a centre and 1 point on a share nine times in ten, but another choice of orbitals often changes a share by 10 to 60% of itself, and typically moves a centre by 0.1 eV, or by 0.3 for an early metal's d and 0.7 for a metal's p."}, "notes": ["Our DFT code projects the states on free atoms' orbitals, made orthogonal by Löwdin's method, and our own script averages over energy, so counts and shares are approximate.", "A shell's centre is the mean energy of the middle 80% of its filled states, over all its element's atoms, and its marks are the means around their 10% and 90% points. Its count includes its share of the bonds, so a formally empty shell has one too.", "Energies are from the Fermi level, and states are counted down to −12 eV, or −17 for Th 6d, B 2p and C 2p. A shell may have gaps between its marks, so its centre is a mean and needn't be a level. Weight in a distant band can pull a mark far out, and the centre too.", "Densities of states are of both spins, and are converged to about 5%, except beside narrow peaks and in dips. Those at the Fermi level are averaged over about 0.1 eV, so beside a steep edge they take in its tail.", "The rest of the states lies in shells that aren't named, such as most elements' outer s, or in no orbital, as between the atoms. Most metals' empty p shells aren't projected on, so their neighbours' counts and shares take in part of that weight.", "The d shell of Th is wide enough to take in part of the neighbours' states, so its weight in the filled states and at the Fermi level can be too high.", "The f shell of Th is empty in the free atom, so its count is mixed in from other states, and its weight in the filled states and at the Fermi level depends much on the projection.", "These states are calculated without spin–orbit coupling, which would split Th 5f and Th 6d."], "values": {"filled_shells": {"Th 6d": {"electrons_per_atom": 2.4, "centre_eV": null, "lower_mark_eV": null, "upper_mark_eV": -0.8}, "Th 5f": {"electrons_per_atom": 0.5, "centre_eV": -2.23, "lower_mark_eV": -6.4, "upper_mark_eV": -0.5}, "Ni 3d": {"electrons_per_atom": 8.8, "centre_eV": -2.48, "lower_mark_eV": -4.3, "upper_mark_eV": -1.3}, "B 2p": {"electrons_per_atom": 2.5, "centre_eV": null, "lower_mark_eV": null, "upper_mark_eV": -1.6}, "C 2p": {"electrons_per_atom": 3.1, "centre_eV": -2.48, "lower_mark_eV": -5.4, "upper_mark_eV": -1.0}}, "states_at_the_fermi_level_per_eV_per_atom": 0.44, "mean_states_per_eV_per_atom_in_ranges_from_the_fermi_level": {"−1.5 to 0 eV": 0.52, "−0.3 to 0 eV": 0.31, "0 to 0.3 eV": 0.47, "0 to 1.5 eV": 0.44}, "shares_at_the_fermi_level_percent": {"Ni 3d": 27, "Th 6d": 24, "C 2p": 18, "Th 5f": 15, "B 2p": 10, "the rest": 6}, "states_at_the_fermi_level_per_eV_per_atom_of_its_element": {"Th 6d": 0.34, "Th 5f": 0.22, "Ni 3d": 0.6, "B 2p": 0.23, "C 2p": 0.26}}, "structure": {"cell": {"a": 3.776, "c": 20.26}, "sites": [["Th", "2a", 0, 0, 0], ["Th", "4e", 0, 0, 0.3671], ["Ni", "4d", 0, 0.5, 0.25], ["B", "4e", 0, 0, 0.2016], ["C", "2b", 0, 0, 0.5], ["C", "4e", 0, 0, 0.1258]], "relaxed_in": "r²SCAN", "starting_structure": "a calculated one, made by putting other elements into a structure from the Materials Project or the Crystallography Open Database and relaxing it with the learned potential PET-OMat"}, "ground_state": {"method": "r²SCAN", "program": "our DFT code", "energy_above_hull_meV_per_atom": 7, "magnetic_order": "none"}, "notes_on_the_results": {"notes": ["Part of Th 6d lies far down, among the s bands, which pull its lower mark down to −9.2 eV, and can pull its centre too, which comes out at −3.15 eV, so neither is given as a value.", "Part of B 2p lies far down, among the s bands, which pull its lower mark down to −8.5 eV, and can pull its centre too, which comes out at −4.49 eV, so neither is given as a value.", "Within 1.5 eV of the Fermi level the density of states, per eV and atom and averaged over about 0.1 eV, is highest (1.62) at the lower end of that range. Within 1.5 eV of the Fermi level it is lowest (0.23) at −0.65 eV."]}, "run_times": {"this_property": ["Our DFT code, r²SCAN single point with density of states (10 atoms, 10×10×10 k-mesh, 18×18×18 k-mesh for the density of states): 49 s on 16 vCPUs (Intel Xeon)."]}}